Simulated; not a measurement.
{"material": "amorphous Ge₂₂S₆₃Te₁₅", "family": "selector and phase-change alloys", "design": {"base": "S", "second": "Ge", "second_percent": 22, "third": "Te", "third_percent": 15, "fourth": null, "fourth_percent": 0}, "nominal_atomic_percent": {"Ge": 22.0, "S": 63.0, "Te": 15.0}, "method": "One cell of this glass, which learned potentials quenched from the melt and DFT then relaxed. One cell's values scatter about the glass's. The melts were cooled under a load, which was chosen to bring six trial glasses near their measured densities. So fast a quench leaves more disorder than a real glass has, and the composition may really crystallise or unmix. VASP then calculated the cells in r²SCAN+rVV10 at one k-point, without spin. A cell counts as relaxed if no force is over 0.15 eV/Å. A learned potential proposes how the ions follow a strain or a field, and directions in which it slides are pinned. That can leave one cell's modulus a fifth too high. The moduli are Voigt's averages, an upper bound. Neighbours are counted within 0.4 Å of the sum of their covalent radii but not across four-membered rings, and their means are over the atoms. The mean bond length averages each kind of bond's median. The formation energy is from the elements' crystals and molecules, whose runs had their own cutoff and k-meshes, with no correction. The electrons' responses are plain r²SCAN's. The spectrum is of independent electrons on a finer mesh, with the empty bands raised by HSE06's shift. Tauc's line is fitted where α is 100,000 to 400,000 per cm. The index is at 1550 nm, from that spectrum alone. The index leaves out the defects' absorption, below the Tauc gap or under 0.25 eV in r²SCAN. A nearly gapless cell's index can be a fifth from the others'.", "check_against_measurements": {"summary": "Against measurements on chalcogenide films and glasses, this method's mean error, and its root-mean-square error in a change, were: density 3% low and 4% (32 cases, and 1 with no value); Young's modulus 14% low and 20% (32 cases); index 7% high and 11% (18 cases); dielectric constant κ 4% high and 24% (8 cases, and 2 with no value); Tauc gap 22% low and 29% (27 cases). Over amorphous materials of all sorts, they were 1% high and 2% for 50 bond lengths, and 1% high and 13% for 53 coordination numbers. Between like materials the Tauc gap did no better than predicting no change. There were too few cases to judge dielectric constant κ. No formation energy or thermal conductivity was compared.", "properties": {"density": {"bar": "met", "least_change_taken_as_resolved": "10%"}, "Young's modulus": {"bar": "missed, with an error in a change of 20%, against a bar of 13% and 44% for predicting no change", "least_change_taken_as_resolved": "22%"}, "refractive index": {"bar": "missed, with an error in a change of 11%, against a bar of 3.5% and 22% for predicting no change", "least_change_taken_as_resolved": "13%"}, "mean bond length": {"bar": "missed, with an error in a change of 2.7% among films, against a bar of 2% and 22% for predicting no change", "least_change_taken_as_resolved": "4%"}, "mean coordination number": {"bar": "missed, with an error in a change of 13% (15% among films), against a bar of 10% and 69% for predicting no change", "least_change_taken_as_resolved": "17%"}}, "failed": {"Tauc gap, between like materials": "an error in a change of 29%, against a bar of 9% and 24% for predicting no change"}}, "atoms_in_the_cell": {"Ge": 22, "S": 63, "Te": 15}, "density_g_per_cm3": 3.135, "youngs_modulus_gpa": 14.679, "mean_coordination": 2.44, "mean_bond_length_angstrom": 2.276, "formation_energy_ev_per_atom": -0.155, "static_dielectric_constant": 8.13, "refractive_index": 2.292, "tauc_gap_ev": 1.787, "bulk_modulus_gpa": 10.279, "shear_modulus_gpa": 5.816, "electronic_dielectric_constant": 5.46, "hse06_gap_between_levels_at_gamma_ev": 1.108, "failures": [], "structure_from_the_learned_potential": {"cubic_cell_side_angstrom": 14.292, "positions_angstrom": {"Ge": [[8.126, 8.872, 11.717], [10.512, 5.656, 1.319], [13.252, 10.225, 1.278], [10.749, 0.276, 12.026], [4.969, 6.827, 1.623], [1.964, 11.441, 2.256], [7.285, 1.708, 6.946], [2.824, 11.167, 11.186], [4.56, 5.598, 12.683], [3.171, 0.244, 3.446], [13.792, 6.853, 1.337], [1.419, 8.962, 13.688], [2.647, 3.683, 11.616], [11.095, 12.678, 0.479], [0.564, 0.509, 5.912], [6.212, 13.507, 4.58], [4.847, 7.298, 4.464], [10.131, 1.005, 1.074], [5.784, 4.804, 6.75], [0.518, 11.376, 5.747], [8.916, 4.383, 8.248], [7.634, 6.102, 13.802]], "S": [[2.018, 13.754, 13.031], [12.671, 0.949, 6.165], [2.805, 9.853, 0.919], [11.893, 7.01, 0.214], [9.108, 6.761, 2.697], [0.512, 3.187, 11.786], [3.813, 3.658, 13.513], [6.33, 11.293, 4.456], [11.831, 0.919, 10.17], [1.791, 2.224, 6.696], [1.244, 13.054, 7.068], [3.17, 5.767, 10.964], [0.954, 0.415, 3.716], [13.708, 9.864, 13.429], [9.312, 2.397, 2.516], [9.37, 3.657, 10.312], [6.455, 14.102, 2.435], [9.483, 7.412, 10.693], [10.265, 6.031, 7.533], [5.531, 2.74, 6.018], [4.374, 7.478, 13.888], [1.292, 12.846, 11.339], [3.686, 5.36, 7.284], [5.671, 8.567, 2.823], [6.836, 5.024, 8.683], [13.305, 4.803, 6.891], [9.824, 11.143, 9.978], [3.215, 2.237, 10.001], [14.224, 12.147, 1.786], [7.942, 14.201, 5.783], [4.199, 13.989, 5.372], [9.315, 9.518, 5.077], [6.096, 8.932, 10.697], [9.159, 2.905, 6.625], [9.208, 10.826, 11.886], [3.565, 5.985, 3.138], [13.979, 5.043, 2.542], [4.008, 13.854, 12.516], [0.386, 9.576, 7.012], [8.59, 14.048, 11.59], [11.968, 12.814, 12.724], [10.756, 1.986, 13.441], [6.64, 6.269, 5.305], [4.12, 7.318, 7.715], [8.993, 13.424, 0.481], [6.556, 5.32, 1.309], [11.06, 10.597, 1.305], [12.809, 11.906, 4.844], [11.926, 14.217, 1.863], [3.705, 2.217, 2.606], [13.998, 8.67, 2.663], [2.184, 10.759, 4.361], [9.427, 4.845, 13.843], [3.276, 10.997, 9.022], [6.843, 1.171, 9.003], [6.643, 5.457, 11.937], [1.144, 6.786, 14.135], [3.464, 13.009, 1.834], [8.006, 8.308, 13.877], [6.508, 9.869, 8.908], [2.281, 9.047, 11.634], [3.621, 8.37, 6.023], [4.466, 11.86, 12.597]], "Te": [[11.883, 13.013, 6.753], [6.192, 2.163, 2.374], [12.254, 9.301, 7.589], [10.78, 8.067, 3.924], [8.512, 11.162, 3.427], [11.727, 3.339, 10.376], [11.667, 3.734, 2.606], [0.458, 6.251, 8.309], [0.879, 2.416, 9.358], [9.2, 8.018, 8.371], [0.621, 4.011, 5.359], [5.496, 12.068, 8.94], [8.549, 13.474, 9.277], [12.613, 9.353, 10.256], [13.479, 6.666, 10.637]]}}, "structure_relaxed_by_dft": {"cubic_cell_side_angstrom": 14.309, "positions_angstrom": {"Ge": [[8.27, 8.68, 11.812], [10.593, 5.574, 1.364], [13.263, 10.24, 1.304], [10.853, 0.235, 12.044], [5.039, 6.855, 1.6], [1.958, 11.495, 2.259], [7.216, 1.677, 6.832], [2.778, 11.252, 11.177], [4.663, 5.714, 12.68], [3.112, 0.286, 3.462], [13.847, 6.864, 1.37], [1.459, 9.011, 13.74], [2.667, 3.905, 11.593], [11.104, 12.658, 0.494], [0.55, 0.575, 5.973], [6.161, 13.454, 4.509], [4.856, 7.296, 4.455], [10.184, 1.01, 1.052], [5.697, 4.782, 6.812], [0.516, 11.459, 5.738], [8.849, 4.281, 8.254], [7.729, 6.016, 13.896]], "S": [[1.674, 13.856, 12.838], [12.652, 0.977, 6.125], [2.828, 9.856, 0.999], [11.916, 7.011, 0.273], [9.146, 6.542, 2.8], [0.462, 3.643, 11.716], [3.815, 3.806, 13.5], [6.262, 11.236, 4.361], [11.897, 0.821, 10.15], [1.801, 2.306, 6.717], [1.219, 13.116, 7.111], [3.355, 5.925, 10.899], [0.896, 0.449, 3.771], [13.739, 9.873, 13.474], [9.394, 2.418, 2.506], [9.333, 3.492, 10.286], [6.435, 14.109, 2.389], [9.71, 7.3, 10.791], [10.297, 5.873, 7.607], [5.366, 2.692, 6.127], [4.488, 7.589, 13.888], [1.129, 12.815, 11.135], [3.617, 5.365, 7.366], [5.807, 8.532, 2.845], [6.797, 4.987, 8.731], [13.23, 4.692, 6.852], [10.199, 10.761, 10.059], [3.097, 2.354, 10.025], [14.221, 12.175, 1.801], [7.898, 14.188, 5.718], [4.173, 13.987, 5.35], [9.264, 9.53, 5.008], [6.277, 8.821, 10.758], [9.056, 2.903, 6.531], [9.35, 10.671, 11.887], [3.567, 6.048, 3.079], [14.049, 5.085, 2.606], [3.676, 14.037, 12.512], [0.395, 9.643, 7.041], [8.695, 13.983, 11.587], [12.045, 12.775, 12.768], [10.93, 1.957, 13.446], [6.595, 6.217, 5.352], [4.064, 7.349, 7.704], [9.017, 13.457, 0.417], [6.517, 5.231, 1.294], [11.053, 10.575, 1.308], [12.827, 11.945, 4.827], [11.913, 14.175, 1.912], [3.68, 2.252, 2.634], [14.032, 8.696, 2.693], [2.214, 10.856, 4.384], [9.504, 4.736, 13.904], [3.417, 11.026, 9.049], [6.8, 1.126, 8.953], [6.756, 5.468, 11.98], [1.183, 6.822, 14.161], [3.362, 13.138, 1.78], [8.187, 8.208, 14.001], [6.715, 9.873, 9.04], [2.315, 9.111, 11.679], [3.544, 8.32, 5.976], [4.236, 12.056, 12.695]], "Te": [[11.897, 13.067, 6.732], [6.172, 2.146, 2.499], [12.3, 9.192, 7.461], [10.729, 8.028, 3.941], [8.464, 11.19, 3.362], [11.698, 3.23, 10.326], [11.755, 3.651, 2.631], [0.215, 6.276, 8.366], [0.823, 2.848, 9.322], [9.332, 7.878, 8.461], [0.625, 4.076, 5.354], [5.658, 12.052, 9.12], [8.524, 13.728, 9.214], [12.518, 9.732, 10.132], [13.479, 6.625, 10.728]]}}, "run_times": ["melt and quench on a learned NEP in LAMMPS, and an anneal on PET-MAD-S 1.6, 6 runs (100 atoms): 906 to 940 s each on 4 vCPUs (AMD EPYC).", "r²SCAN+rVV10 relaxation in VASP, 6 runs (100 atoms): 739 to 1,735 s each on 16 vCPUs (AMD EPYC, Intel Xeon).", "r²SCAN response to a field in VASP, 2 runs (100 atoms): 1,862 to 3,242 s each on 16 vCPUs (AMD EPYC).", "r²SCAN+rVV10 force constants in VASP, 2 runs (100 atoms): 829 to 977 s each on 16 vCPUs (AMD EPYC).", "r²SCAN+rVV10 elastic constants in VASP, 6 runs (100 atoms): 1,189 to 1,757 s each on 16 vCPUs (AMD EPYC).", "HSE06 levels in VASP, 4 runs (100 atoms): 183 to 861 s each on 16 vCPUs (AMD EPYC).", "r²SCAN optical spectrum in VASP, 4 runs (100 atoms): 401 to 1,154 s each on 16 vCPUs (AMD EPYC, Intel Xeon).", "r²SCAN response to a field in VASP, with no result, 2 runs: 72 to 177 s each on 16 vCPUs (AMD EPYC, Intel Xeon)."]}